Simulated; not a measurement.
{"formula": "TlYbS2", "space_group": "R-3m", "property": "surface energy and work function", "of": {"face": "(1 0 -1 1)", "termination": "half a plane of Tl, with S at 0.80 Å beneath it as cut"}, "method": {"name": "r²SCAN on a slab", "program": "dft", "known_error": "In our r²SCAN tests on four faces of Fe and Ni, work functions were 0.25 to 1.0 eV too low, and Fe's mean surface energy matched measurement; other magnets' are untested."}, "notes": ["The slab was started in the crystal's magnetic order, and no other was tried at the face.", "Its f electrons can settle in other orbitals than the crystal's, which isn't checked directly. In our tests that moved a metal's surface energy by about 0.1 J/m², and made an oxide's far too high.", "The surface stress is rough: in our test on one face of a metal, it went from 0.8 to 1.9 N/m with the mesh and the thickness.", "The moments are sizes, for each element's outermost atoms, however deep those lie. Each is within a sphere whose radius is about 0.4 of its atom's shortest bond, so a change in that bond at the face changes the value by that alone.", "The cut leaves half of one plane on each side, and a face that ends in a whole plane can have very different values.", "The cut breaks 10.1 Tl–S (3.19 to 3.20 Å) and 6.8 Yb–S (2.72 Å) bonds per nm², for the two new faces together.", "The slab is bare and stoichiometric. A learned potential (PET-OMat) chose its cut and starting positions, from which r²SCAN relaxed it. A reconstruction may have been missed, and no other thickness was tried.", "The values leave out spin–orbit coupling.", "The remaining notes are on the crystal's structure and ground state.", "r²SCAN binds trivalent Yb too weakly, by about 0.6 eV for each Yb atom beyond its usual error, and divalent YbCl₂ by 0.4, in our tests against measurement. It also puts Yb's filled 4f levels too high, which narrows the gap of a compound of divalent Yb or closes it.", "Beside the open 4f shell of trivalent Ce, Eu or Yb, the gap in r²SCAN usually opens at the 4f levels, and was 4 to 8 times too narrow in our tests on five oxides.", "r²SCAN can choose the wrong magnetic order, or give one to a crystal that really has none."], "values": {"surface_energy_J_per_m2": 0.54, "work_function_eV": 4.96, "tensile_surface_stress_averaged_over_directions_N_per_m": 0.5, "outer_atoms_move_out_from_slab_middle_A": {"Tl": 0.22}, "moment_within_spheres_of_topmost_atoms_μB": {"Yb": 0.68}, "their_moment_within_spheres_in_the_crystal_μB": {"Yb": 0.71}}, "structure": {"cell": {"a": 4.004, "c": 21.864}, "sites": [["Tl", "3a", 0, 0, 0], ["Yb", "3b", 0, 0, 0.5], ["S", "6c", 0, 0, 0.2325]], "relaxed_in": "r²SCAN", "starting_structure": "a calculated one from the Materials Project", "slab": {"atoms": 32, "thickness_A": 13.7, "surface_cell": {"a": 7.65, "b": 8.01, "gamma": 74.8}}}, "ground_state": {"method": "r²SCAN", "program": "dft", "energy_above_hull_meV_per_atom": 8, "magnetic_order": "antiferromagnetic"}, "notes_on_the_results": {"notes": ["The slab has a gap of 0.11 eV, at whose middle the Fermi level is taken."]}, "run_times": {"this_property": ["The learned potential PET-OMat, first guess at the structure, which DFT may not use (8 atoms): 9 s on 4 vCPUs (Intel Xeon).", "The learned potential PET-OMat, screening and relaxations of candidate slabs, 3 runs (at most 96 atoms): from 50 s (1 face) to 2.5 min (13 faces) on 16 vCPUs (AMD EPYC), summing to 4.2 min.", "r²SCAN relaxation in a fixed cell, 3 runs (spin-polarised, cell with vacuum): from 77 s (16 atoms, 54 k-points, 4 steps) to 11 min (32 atoms, 25 k-points, 6 steps) on 16 vCPUs (Intel Xeon), summing to 14 min.", "r²SCAN single point, 2 runs (spin-polarised): 2.4 min (16 atoms, 112 k-points, cell with vacuum) and 2.9 min (8 atoms, 1,008 k-points) on 4 vCPUs (Intel Xeon 6975P-C).", "r²SCAN single point, 4 runs (spin-polarised): from 67 s (8 atoms, 966 k-points) to 3.1 min (32 atoms, 42 k-points, cell with vacuum) on 16 vCPUs, summing to 9.0 min.", "r²SCAN single point with band energies, 2 runs (32 atoms, spin-polarised, cell with vacuum): 2.2 min (42 k-points, bands at 17 k-points) and 7.0 min (56 k-points, bands at 20 k-points) on 16 vCPUs (Intel Xeon).", "Together these used 10 vCPU-hours.", "These runs were for 3 cuts of its faces together."]}}